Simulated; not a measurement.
{"formula": "Y6MnSi2S14", "space_group": "P3", "property": "surface energy and band edges", "of": {"face": "(0 0 0 1)", "terminations": ["S (out of 4 S), with 3 Y at 1.24 Å beneath it as cut", "Si, with 3 S (out of 4 S) at 0.85 Å and 3 S at 2.23 Å beneath it as cut"]}, "method": {"name": "r²SCAN on a slab", "program": "dft"}, "notes": ["The cut isn't flat, but goes round some atoms.", "The cut breaks 10.7 Y–S (2.84 to 3.20 Å) and 2.4 Si–S (2.09 to 2.10 Å) bonds per nm², for the two new faces together.", "The slab's two sides differ, so its energy and stress are their means, and any pair of numbers is in the order of the terminations.", "The slab is bare and stoichiometric. A learned potential (PET-OMat) chose its cut.", "The remaining notes are on the crystal's structure and ground state.", "r²SCAN can choose the wrong magnetic order, or give one to a crystal that really has none."], "caution": "Some of these results are doubtful; see the notes after them.", "values": {"mean_surface_energy_J_per_m2": null, "ionisation_energy_eV": null, "electron_affinity_eV": null}, "structure": {"cell": {"a": 9.864, "c": 5.675}, "sites": [["Y", "3d", 0.1296, 0.3573, 0], ["Y", "3d", 0.3586, 0.229, 0.5053], ["Mn", "1a", 0, 0, 0.2815], ["Si", "1b", "1/3", "2/3", 0.4115], ["Si", "1c", "2/3", "1/3", 0.9192], ["S", "1b", "1/3", "2/3", 0.7812], ["S", "1c", "2/3", "1/3", 0.2883], ["S", "3d", 0.0909, 0.2503, 0.527], ["S", "3d", 0.1066, 0.5841, 0.2637], ["S", "3d", 0.2498, 0.1569, 0.0433], ["S", "3d", 0.5222, 0.1069, 0.77]], "relaxed_in": "r²SCAN", "starting_structure": "a calculated one from the Materials Project", "slab": {"atoms": 138, "thickness_A": 17.0, "surface_cell": {"a": 9.86, "b": 17.08, "gamma": 90.0}}}, "ground_state": {"method": "r²SCAN", "program": "dft", "energy_above_hull_meV_per_atom": 0, "magnetic_order": "antiferromagnetic"}, "notes_on_the_results": {"notes": ["As cut, the slab has an electric field inside, from a polar cut or from charge that passes between its sides, and it wasn't relaxed. Another termination of this face needn't have one. Such a field tilts a slab's levels, and makes its energy depend on its thickness. So its figures are unreliable, and none is given as a value.", "The remaining notes are on the crystal's structure and ground state.", "Without a U, the gap in r²SCAN of a compound with moments on an open d shell can be several times too narrow."], "on_the_method": {"known_error": "None applies, since it gives no value."}}, "run_times": {"this_property": ["The learned potential PET-OMat, first guess at the structure, which DFT may not use (46 atoms): 11 s on 4 vCPUs (AMD EPYC).", "The learned potential PET-OMat, screening and relaxations of candidate slabs, 5 runs: from 88 s (at most 96 atoms, 1 face) to 6.2 min (at most 200 atoms, 5 faces) on 16 vCPUs, summing to 17 min.", "r²SCAN single point, 23 runs (spin-polarised): from 23 s (46 atoms, 18 k-points) to 21 min (138 atoms, 6 k-points, cell with vacuum) on 16 vCPUs, summing to 1.8 h.", "r²SCAN single point, 6 runs (138 atoms, spin-polarised, cell with vacuum): from 9.2 min to 32 min (both of those: 30 k-points) on 32 vCPUs, summing to 98 min.", "r²SCAN relaxation in a fixed cell, 5 runs (4 k-points, spin-polarised, cell with vacuum): from 87 s (92 atoms, 6 steps) to 5.9 min (138 atoms, 6 steps) on 16 vCPUs, summing to 18 min.", "r²SCAN single point with band energies, 3 runs (spin-polarised): from 45 s (46 atoms, 12 k-points, bands at 1 k-point) to 14 min (138 atoms, 4 k-points, bands at 14 k-points, cell with vacuum) on 16 vCPUs (Intel Xeon), summing to 24 min.", "HSE06 single point with band energies (46 atoms, 8 k-points, bands at 5 k-points, spin-polarised): 8.5 min on 32 vCPUs (AMD EPYC).", "HSE06 single point, 2 runs (92 atoms, 4 k-points, spin-polarised, cell with vacuum): 7.8 to 9.6 min each on 16 vCPUs (AMD EPYC).", "Together these used 105 vCPU-hours.", "These runs were for 8 cuts of its faces together."]}}